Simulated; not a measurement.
{"formula": "CaNiIrGe2", "space_group": "I-4m2", "property": "relaxed structure and formation energy", "method": {"name": "r²SCAN", "program": "dft", "known_error": "On magnetic metals in our tests, it missed measured formation enthalpies by 0.08 eV per atom and volumes by 2% on average. Its competing phases and elements may have used any of our builds. Put on one zero, their energies agreed within 0.13 meV per atom in nine of ten, but about one magnetic run in fifty ended in another state."}, "notes": ["A learned potential took the relaxation's first steps, and DFT finished it. No distortion of lower symmetry was looked for, except any that an order of spins or orbitals brings, so the crystal may be unstable against one.", "The values with spin–orbit coupling rest on a further run, with no atom moved and the spins started along c. All the others leave it out.", "The hull is built from a list of measured and predicted phases of these elements, in the same method. Most of those were relaxed by a learned potential and then loosely by DFT, which in a few left the potential's cell as it was.", "In our tests the cohesive energies of 22 transition metals missed by 0.4 eV per atom on average, and a compound carries its elements' errors in proportion.", "The states at the Fermi level are averaged over about 0.1 eV.", "The formation energy is relative to fcc Ca, ferromagnetic fcc Ni, fcc Ir and diamond Ge.", "Our list of phases has no other structure of this formula, so none was compared."], "caution": "Some of these results are doubtful; see the notes after them.", "structure": {"cell": {"a": 4.061, "c": 10.439}, "sites": [["Ca", "2a", 0, 0, 0], ["Ni", "2c", 0, 0.5, 0.25], ["Ir", "2d", 0, 0.5, 0.75], ["Ge", "4e", 0, 0, 0.3752]], "relaxed_in": "r²SCAN", "before_relaxation": {"source": "a calculated one from the Open Quantum Materials Database", "space_group": "I-4m2", "cell": {"a": 4.108, "c": 10.459}, "sites": [["Ca", "2a", 0, 0, 0], ["Ni", "2c", 0, 0.5, 0.25], ["Ir", "2d", 0, 0.5, 0.75], ["Ge", "4e", 0, 0, 0.3752]]}}, "values": {"formation_energy_eV_per_atom": -0.618, "energy_above_hull_meV_per_atom": 28, "cohesive_energy_eV_per_atom": 4.94, "band_gap_eV": 0.0, "states_at_fermi_level_per_eV_per_atom": 0.41, "unenhanced_sommerfeld_coefficient_mJ_per_K2_per_mol_of_atoms": 0.98, "density_g_per_cm3": 8.42, "volume_Å3_per_atom": 17.21, "magnetic_order": "ferromagnetic", "kind_of_order_is_decided_in_this_method": true, "net_moment_μB_per_formula_unit": 0.49, "formation_energy_with_spin_orbit_eV_per_atom": -0.613, "band_gap_with_spin_orbit_eV": 0.0, "states_at_fermi_level_with_spin_orbit_per_eV_per_atom": 0.43, "dimensions_of_bonding": 3, "is_polar": false, "nearest_neighbours_Å": {"Ir–Ge": 2.41, "Ni–Ge": 2.41, "Ca–Ge": 3.15}, "neighbours": {"Ca": "8 Ge at 3.15 Å, 4 Ni at 3.31 Å and 4 Ir at 3.31 Å", "Ni": "4 Ge at 2.41 Å, 4 Ir at 2.87 Å and 4 Ca at 3.31 Å", "Ir": "4 Ge at 2.41 Å, 4 Ni at 2.87 Å and 4 Ca at 3.31 Å", "Ge": "2 Ni at 2.41 Å, 2 Ir at 2.41 Å, 1 Ge at 2.61 Å and 4 Ca at 3.15 Å"}, "lowest_mixture_of_other_formulas": [{"formula": "CaIr2Ge2", "space_group": "I4/mmm", "share_of_atoms": 0.5, "formation_energy_eV_per_atom": -0.736, "structure_is_from": "the Materials Project"}, {"formula": "CaNi2Ge2", "space_group": "I4/mmm", "share_of_atoms": 0.5, "formation_energy_eV_per_atom": -0.557, "structure_is_from": "the Materials Project"}], "energy_above_that_mixture_meV_per_atom": 28}, "notes_on_the_results": {"notes": ["DFT often gives a metal weak moments that the real one lacks, so this one's may not be real."]}, "run_times": {"relaxation_and_ground_state": ["The learned potential PET-OMat, first guess at the structure, which DFT may not use (5 atoms): 10 s on 4 vCPUs (AMD EPYC).", "r²SCAN single point, 9 runs: from 8 s (5 atoms, 128 k-points, spin-polarised) to 30 s (10 atoms, 200 k-points, spin-polarised, light settings) on 4 vCPUs (AMD EPYC), summing to 2.5 min.", "r²SCAN single point, 2 runs (spin-polarised): 22 s (10 atoms, 576 k-points) and 68 s (20 atoms, 144 k-points, light settings) on 16 vCPUs (AMD EPYC).", "r²SCAN relaxation, 2 runs (5 atoms, spin-polarised): 13 s (512 k-points, 5 steps) and 16 s (972 k-points, 4 steps) on 16 vCPUs (AMD EPYC).", "r²SCAN single point (10 atoms, 288 k-points, spin-polarised, light settings): 41 s on 16 vCPUs (AMD EPYC).", "r²SCAN single point with band energies (5 atoms, 1,152 k-points, bands at 210 k-points, spin-polarised): 18 s on 16 vCPUs (AMD EPYC).", "r²SCAN single point with density of states (5 atoms, 243 k-points, 1,944-point k-mesh for the density of states, spin-polarised): 27 s on 4 vCPUs (AMD EPYC).", "r²SCAN+SOC single point with density of states (5 atoms, 243 k-points, 1,944-point k-mesh for the density of states): 26 s on 16 vCPUs (AMD EPYC).", "Together these used 67 vCPU-minutes."]}}